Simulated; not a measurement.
{"formula": "GaTa4Se8", "space_group": "F-43m", "property": "plasma frequency and Fermi velocity", "method": {"name": "r²SCAN", "program": "The DFT code and BoltzTraP2 26.3.1", "known_error": "In our tests on 28 metals, its plasma frequencies missed the measured ones by 13% in the median and were mostly too high, most of all in the magnets Fe and FeSn, at 1.7 and 2.6 times the measured."}, "notes": ["BoltzTraP2 interpolated the bands from 73 irreducible k-points. The sums over the Fermi surface are at 300 K, without spin–orbit coupling. The plasma frequency is Drude's, unscreened. All electrons are taken to have one mean free path λ, which isn't calculated. Correlations that make electrons heavier are left out."], "caution": "Some of these results are doubtful; see the notes after them.", "structure": {"cell": {"a": 10.442}, "sites": [["Ga", "4a", 0, 0, 0], ["Ta", "16e", 0.3979, 0.3979, 0.3979], ["Se", "16e", 0.1348, 0.1348, 0.1348], ["Se", "16e", 0.6352, 0.6352, 0.6352]], "relaxed_in": "r²SCAN", "starting_structure": "a measured one from the Crystallography Open Database"}, "values": {"plasma_frequency_eV": 1.28, "rms_fermi_velocity_1e5_m_per_s": 1.52, "resistivity_times_mean_free_path_1e-16_ohm_m2": 48.2}, "measured": ["The measured band gap is 0.12 eV, at 300 K, from the optical conductivity, taken here to be of the form with space group F-43m (quoted by Reschke et al., arXiv:1912.11079, 2019).", "A measured gap includes the effects of vibrations and of spin–orbit coupling, which usually narrow it, and an optical one is lower again by the exciton's binding. Where the gap is indirect, a value that isn't said to be direct or indirect may be the lowest direct gap."], "ground_state": {"method": "r²SCAN", "program": "dft", "energy_above_hull_meV_per_atom": 2, "magnetic_order": "none"}, "notes_on_the_results": {"notes": ["A gap has been measured in this crystal, though the bands that are used here have none. So it may really be no metal, and the results hold only for the calculated state.", "On their own k-mesh, these sums have 0.60 states per eV and atom at the Fermi level.", "The remaining notes are on the crystal's structure and ground state.", "The ground state's Fermi level lies about 0.3 eV above a gap of about 0.4 eV, with 1 electron between them for every 13 atoms."]}, "run_times": {"this_property": ["r²SCAN single point with band energies, 2 runs (13 atoms, 6×6×6 k-mesh): 28 s (bands at 20 k-points) and 36 s (bands at 35 k-points) on 4 vCPUs (AMD EPYC).", "r²SCAN single point with band energies, 3 runs (13 atoms, 6×6×6 k-mesh): from 17 s (bands at 73 k-points) to 43 s (bands at 320 k-points) on 16 vCPUs (AMD EPYC), summing to 99 s.", "BoltzTraP2, band interpolation and Boltzmann transport, 3 runs (13 atoms, 4 bands): from 2 s (20 irreducible k-points) to 3 s (73 irreducible k-points) on 4 vCPUs (AMD EPYC), summing to 7 s.", "Together these used 31 vCPU-minutes."]}}